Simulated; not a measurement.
{"formula": "SrPdCuGa", "space_group": "R3m", "property": "relaxed structure and formation energy", "method": {"name": "r²SCAN", "program": "dft", "known_error": "On alloys and other crystals with few anions or none in our tests, it missed measured formation enthalpies by 0.05 eV per atom and volumes by 1.5% on average. Its competing phases and elements may have used any of our builds. Put on one zero, their energies agreed within 0.13 meV per atom in nine of ten, but about one magnetic run in fifty ended in another state."}, "notes": ["A learned potential took the relaxation's first steps, and DFT finished it. No distortion of lower symmetry was looked for, except any that an order of spins or orbitals brings, so the crystal may be unstable against one.", "The hull is built from a list of measured and predicted phases of these elements, in the same method. Most of those were relaxed by a learned potential and then loosely by DFT, which in a few left the potential's cell as it was.", "In our tests the cohesive energies of 22 transition metals missed by 0.4 eV per atom on average, and a compound carries its elements' errors in proportion.", "The states at the Fermi level are averaged over about 0.1 eV.", "The formation energy is relative to fcc Sr (ferromagnetic in r²SCAN, unlike the real metal; the moments lower that metal by about 8 meV per Sr atom), fcc Pd (ferromagnetic in r²SCAN, unlike the real metal; the moments lower that metal by about 10 meV per Pd atom), fcc Cu and α-Ga.", "Our list of phases has no other structure of this formula, so none was compared."], "values": {"formation_energy_eV_per_atom": -0.51, "energy_above_hull_meV_per_atom": 30, "cohesive_energy_eV_per_atom": 3.67, "band_gap_eV": 0.0, "states_at_fermi_level_per_eV_per_atom": 0.45, "unenhanced_sommerfeld_coefficient_mJ_per_K2_per_mol_of_atoms": 1.06, "density_g_per_cm3": 6.28, "volume_Å3_per_atom": 21.63, "magnetic_order": "none", "dimensions_of_bonding": 3, "is_polar": true, "nearest_neighbours_Å": {"Pd–Ga": 2.53, "Cu–Ga": 2.54, "Sr–Cu": 3.01}, "neighbours": {"Sr": "4 Cu (1 at 3.01 and 3 at 3.40 Å), 4 Pd (1 at 3.07 and 3 at 3.36 Å) and 6 Ga (3 at 3.60 and 3 at 3.70 Å)", "Pd": "3 Ga at 2.53 Å, 3 Cu at 2.62 Å and 4 Sr (1 at 3.07 and 3 at 3.36 Å)", "Cu": "3 Ga at 2.54 Å, 3 Pd at 2.62 Å and 4 Sr (1 at 3.01 and 3 at 3.40 Å)", "Ga": "3 Pd at 2.53 Å, 3 Cu at 2.54 Å and 6 Sr (3 at 3.60 and 3 at 3.70 Å) [distorted icosahedron]"}, "lowest_mixture_of_other_formulas": [{"formula": "SrPdGa", "space_group": "P2_1/c", "share_of_atoms": 0.75, "formation_energy_eV_per_atom": -0.72, "structure_is_by_analogy": true}, {"formula": "Cu", "share_of_atoms": 0.25}], "energy_above_that_mixture_meV_per_atom": 30}, "structure": {"cell": {"a": 4.341, "c": 15.908}, "sites": [["Sr", "3a", 0, 0, 0], ["Pd", "3a", 0, 0, 0.1928], ["Cu", "3a", 0, 0, 0.8107], ["Ga", "3a", 0, 0, 0.5044]], "relaxed_in": "r²SCAN", "before_relaxation": {"source": "a calculated one from the Alexandria database", "space_group": "R3m", "cell": {"a": 4.381, "c": 16.033}, "sites": [["Sr", "3a", 0, 0, 0], ["Pd", "3a", 0, 0, 0.1942], ["Cu", "3a", 0, 0, 0.8089], ["Ga", "3a", 0, 0, 0.5046]]}}, "notes_on_the_results": {"notes": ["No lower state came from starting with parallel spins."]}, "run_times": {"relaxation_and_ground_state": ["The learned potential PET-MAD, first guess at the structure, which DFT may not use (4 atoms): 12 s on 4 vCPUs (AMD EPYC).", "r²SCAN single point, 4 runs (4 atoms): from 8 s (128 k-points, spin-polarised) to 11 s (432 k-points, spin-polarised, light settings) on 4 vCPUs (AMD EPYC), summing to 35 s.", "r²SCAN relaxation (4 atoms, 500 k-points, 4 steps): 14 s on 4 vCPUs (AMD EPYC).", "r²SCAN relaxation (4 atoms, 2,560 k-points, 5 steps): 24 s on 16 vCPUs (AMD EPYC).", "r²SCAN single point with band energies (4 atoms, 675 k-points, bands at 264 k-points): 19 s on 4 vCPUs (AMD EPYC).", "Together these used 12 vCPU-minutes."]}}